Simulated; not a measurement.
{"formula": "K3LiHf2Te6", "space_group": "C2/m", "property": "relaxed structure and formation energy", "method": {"name": "r²SCAN+rVV10", "program": "dft"}, "notes": ["A learned potential took the relaxation's first steps, and DFT finished it. No distortion of lower symmetry was looked for, except any that an order of spins or orbitals brings, so the crystal may be unstable against one.", "The values with spin–orbit coupling rest on a further run, with no atom moved. All the others leave it out.", "The hull is built from a list of measured and predicted phases of these elements, in the same method. Most of those were relaxed by a learned potential and then loosely by DFT, which in a few left the potential's cell as it was.", "In our tests the cohesive energies of 22 transition metals missed by 0.4 eV per atom on average, and a compound carries its elements' errors in proportion.", "A label such as K1 counts that element's sites, in the structure's order.", "The formation energy is relative to bcc K, bcc Li, hcp Hf and trigonal Te.", "Our list of phases has no other structure of this formula, so none was compared.", "The gap in r²SCAN+rVV10 is typically 20 to 30% too narrow, by our tests.", "With spin–orbit coupling a gap in r²SCAN+rVV10 is usually too narrow, so it needn't be nearer the real one than the gap without."], "structure": {"cell": {"a": 7.417, "b": 12.868, "c": 8.391, "beta": 107.08}, "sites": [["K", "2a", 0, 0, 0], ["K", "4g", 0, 0.3406, 0], ["Li", "2d", 0, 0.5, 0.5], ["Hf", "4h", 0, 0.168, 0.5], ["Te", "4i", 0.2187, 0, 0.6972], ["Te", "8j", 0.2418, 0.3256, 0.7018]], "relaxed_in": "r²SCAN+rVV10", "before_relaxation": {"source": "a calculated one from the Alexandria database", "space_group": "C2/m", "cell": {"a": 7.487, "b": 12.989, "c": 8.525, "beta": 107.04}, "sites": [["K", "2a", 0, 0, 0], ["K", "4g", 0, 0.3394, 0], ["Li", "2d", 0, 0.5, 0.5], ["Hf", "4h", 0, 0.1677, 0.5], ["Te", "4i", 0.2166, 0, 0.6951], ["Te", "8j", 0.2411, 0.3252, 0.6982]]}}, "values": {"formation_energy_eV_per_atom": -1.161, "energy_above_hull_meV_per_atom": 0, "cohesive_energy_eV_per_atom": 3.89, "band_gap_eV": 1.21, "gap_is_direct": false, "least_direct_gap_eV": 1.51, "density_g_per_cm3": 5.41, "volume_Å3_per_atom": 31.9, "magnetic_order": "none", "formation_energy_with_spin_orbit_eV_per_atom": -1.155, "band_gap_with_spin_orbit_eV": 0.91, "least_direct_gap_with_spin_orbit_eV": 1.21, "dimensions_of_bonding": 3, "is_polar": false, "nearest_neighbours_Å": {"Hf–Te": 2.9, "Li–Te": 3.02, "K–Te": 3.39}, "neighbours": {"K1": "6 Te (2 at 3.39 and 4 at 3.49 Å) [KTe₆ octahedron, angles 75 to 105°]", "K2": "6 Te (2 at 3.42, 2 at 3.45 and 2 at 3.49 Å) [KTe₆ octahedron, angles 75 to 107°]", "Li": "6 Te (2 at 3.02 and 4 at 3.05 Å) [LiTe₆ octahedron, angles 85 to 95°]", "Hf": "6 Te (2 at 2.90 and 4 at 2.91 Å) [HfTe₆ octahedron, angles 84 to 92°]", "Te1": "2 Hf at 2.91 Å, 1 Li at 3.02 Å and 3 K (1 at 3.39 and 2 at 3.45 Å)", "Te2": "2 Hf at 2.90 and 2.91 Å, 1 Li at 3.05 Å and 3 K (1 at 3.42 and 2 at 3.49 Å)"}, "lowest_mixture_of_other_formulas": [{"formula": "K2HfTe3", "space_group": "C2/m", "share_of_atoms": 0.5, "formation_energy_eV_per_atom": -1.176, "structure_is_from": "OQMD"}, {"formula": "KLiHfTe3", "space_group": "Pnma", "share_of_atoms": 0.5, "formation_energy_eV_per_atom": -1.135, "structure_is_from": "OQMD"}], "energy_above_that_mixture_meV_per_atom": -5}, "notes_on_the_results": {"notes": ["Through its 6 Te, Li shares edges with 6 Hf. Through its 6 Te, Hf shares edges with 3 Li and 3 Hf. That count leaves out K.", "The relaxed crystal is itself among the listed phases, one from Alexandria.", "No moments survive from a start with parallel spins.", "The band gap is indirect, from Γ to the zone-boundary point k = (0, 1, 0). The least direct gap lies at Γ. Here k is in the reciprocal axes of the conventional cell."], "on_the_method": {"known_error": "On compounds with a large volume per atom in our tests, it missed measured formation enthalpies by 0.06 eV per atom and volumes by 1.7% on average. Its competing phases and elements may have used any of our builds. Put on one zero, their energies agreed within 0.13 meV per atom in nine of ten, but about one magnetic run in fifty ended in another state."}}, "run_times": {"relaxation_and_ground_state": ["The learned potential PET-MAD, first guess at the structure, which DFT may not use (12 atoms): 17 s on 4 vCPUs (AMD EPYC).", "r²SCAN+rVV10 single point, 2 runs (12 atoms, 3×3×3 k-mesh): 16 s and 37 s (spin-polarised) on 4 vCPUs (Intel Xeon).", "r²SCAN+rVV10 single point (12 atoms, 100 k-points): 11 s on 16 vCPUs (Intel Xeon).", "r²SCAN+rVV10 relaxation (12 atoms, 3×3×3 k-mesh, 5 steps): 10 s on 16 vCPUs (Intel Xeon).", "r²SCAN+rVV10 single point with band energies, 2 runs (12 atoms, 3×3×3 k-mesh): 17 s (bands at 35 k-points) and 25 s (bands at 77 k-points) on 16 vCPUs (Intel Xeon).", "r²SCAN+rVV10+SOC single point with band energies, 2 runs (12 atoms, 3×3×3 k-mesh): 19 s (with a search for the band edges over many further k-points) and 23 s (bands at 11 k-points) on 16 vCPUs (Intel Xeon).", "Together these used 33 vCPU-minutes."]}}